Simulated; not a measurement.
{"material": "A free film of polar orthorhombic (Pca2₁) Hf0.5Zr0.5O2 with (111) faces, 5 layers of cations thick, at its crystal's own lattice, with 2 × (O replaced by 2 F) on each face of the cell", "series": ["A free film of polar orthorhombic (Pca2₁) Hf0.5Zr0.5O2 with (111) faces, 5 layers of cations thick, at its crystal's own lattice, with both faces ended alike. What changes is the ending.", "A free film of a compound in the phase polar orthorhombic (Pca2₁) with (111) faces, 5 layers of cations thick, at its crystal's own lattice, with 2 × (O replaced by 2 F) on each face of the cell. What changes is the compound.", "A free film of Hf0.5Zr0.5O2 with faces that come from the fluorite cube's {111}, 5 layers of cations thick, at its crystal's own lattice, with 2 × (O replaced by 2 F) on each face of the cell. What changes is the phase and its face.", "A free film of polar orthorhombic (Pca2₁) Hf0.5Zr0.5O2 with (111) faces, 5 layers of cations thick, at its crystal's own lattice, with n × (O replaced by 2 F) on each face of the cell. What changes is the number n."], "method": "Plane-wave PAW DFT in VASP 6.6.1, with static nuclei and a 600 eV cutoff, on a neutral periodic film of Zr10Hf10O36F8 with 14 Å of vacuum and a dipole correction. It was cut from the crystal's r²SCAN+rVV10 structure (indexed on a cell of 5.248, 5.039 and 5.061 Å at 90.0°, 90.2° and 90.0°), with a face of 7.142 × 7.275 Å at 60.9°. Hf and Zr fill alternate planes, which cross the film. Energies are on a 1×2 k-mesh that is shifted off Γ. Levels are on a 2×2 one with Γ, which can miss a band's edge, and so are HSE06's energies, as differences from r²SCAN+rVV10's. One-shot HSE06 is HSE06's energy and levels on r²SCAN+rVV10's orbitals, without self-consistency. There is no vibrational energy, substrate or electrode. The learned potential PET-MAD, with an electrostatic term of ours, relaxed 1097 arrangements of a face on 1 cut of the crystal, with the inside held, and then 47 whole films. It also relaxed 3 starts made from the forms that like films take at another thickness or strain, in a smaller cell or in a like compound, or from its own with Hf and Zr exchanged. With steps from PET-MAD, r²SCAN+rVV10 relaxed 6 structures, and this is the lowest that keeps the phase. The others ended +0.02, +0.08, +0.09, +0.10 and +0.16 eV from it. No larger cell was searched, and no other phase unless this film or a like one fell into it. Every atom was free, with no symmetry. The other functionals' values are single points on that structure and on its crystal's. By our own marks, a film keeps its phase if at most a twentieth of its middle layers' bonds break, as few are new, and as vectors they lie within 0.35 Å of the crystal's on average. A bond that moves by over 1.2 Å counts as broken.", "known_errors": ["We have no measured energy for this sort of ending.", "The crystals' ionisation energies in HSE06, one-shot or self-consistent, against 9 from photoemission on oxides and GaN: 7% off on average (our mark is 10%), and 3 are too large in size; the changes between them are 71% off (mark 50%), and 24 of 27 go the right way. This missed our marks.", "A search with twice the effort, from another seed, found a lower form, by over 0.02 J/m², in 3 of 34 films with an ending or moved ions that keep their phase. The largest gain was 0.09 J/m², or 8% of their mean surface energy.", "The records give the forms so found, but a film with no such start may have missed as much.", "In PBEsol, Quantum ESPRESSO's energies for each area differ from VASP's by 1.1% on average, in 82 of our bare films.", "On average over the 306 of our bare Hf0.5Zr0.5O2 films that had both, one-shot HSE06 differs from self-consistent HSE06 by 0.2% in the energy for each area, +0.05 eV (+0.6%) in the ionisation energy and +0.13 eV (+2.4%) in the gap."], "doubts": ["Some of these results are doubtful; see the notes after them."], "thickness_at_the_crystal's_density_nm": 1.47, "r²SCAN+rVV10_phase": "Of the 53 bonds that its middle has as cut, it has broken 0, and it has made 0 new. As vectors they lie 0.11 Å from the crystal's. The coordination there is 6.6. So it keeps its phase.", "energies": {"about": "The film's energy over that of its crystal and the gases, for the area of its two faces, so it's their mean. The cell takes up 8 HF and gives off 4 H2O, as free molecules at 0 K.", "excess_energy_J_per_m2": {"r²SCAN+rVV10": 0.097, "r²SCAN": -0.096, "PBEsol": 0.004, "LDA": 0.044, "one-shot HSE06": -0.062}, "the_compound's_usual_phase": "monoclinic (P2₁/c)", "the_film's_energy_over_that_phase's_crystal_and_the_gases_meV_per_cation": {"r²SCAN+rVV10": 66.3, "r²SCAN": 27.6, "PBEsol": 56.2, "LDA": 55.7, "one-shot HSE06": 48.5}, "its_own_crystal's_part_of_that_meV_per_cation": {"r²SCAN+rVV10": 38.7, "r²SCAN": 54.6, "PBEsol": 55.2, "LDA": 43.3, "one-shot HSE06": 66.1}, "coverage": "4.41 × (O replaced by 2 F) per nm²", "energy_of_the_change_from_the_bare_film_eV": {"for": "each (O replaced by 2 F)", "r²SCAN+rVV10": -2.217, "r²SCAN": -2.138, "PBEsol": -1.907, "LDA": -2.19, "one-shot HSE06": -1.923, "methods_agree_on_the_sign": "yes"}}, "r²SCAN+rVV10_stress": {"about": "The film's stress beyond its crystal's, as the mean of its two faces. It's positive where a face would shrink, and x is along the cell's first axis.", "excess_stress_N_per_m": {"xx": 1.1, "yy": 1.68, "xy": -0.72}}, "r²SCAN+rVV10_polarisation": {"the_crystal's_bound_charge_by_formal_charges": "0.87 e on each face of the cell (31 μC/cm²), positive on the bottom", "cations'_mean_shift_against_the_anions_along_x_y_and_the_normal_A": {"in_the_crystal": [0.204, -0.127, -0.16], "in_the_film's_middle": [0.196, -0.112, -0.058]}, "about_that_shift": "The film's is the crystal's, plus the mean change in each middle cation's offset from the centre of the 8 anions that are its nearest in the unstrained crystal. ", "that_shift_in_the_middle_along_the_crystal's_as_percent_of_it": 76}, "levels_eV": {"the_top's_vacuum_over_the_bottom's": {"r²SCAN+rVV10": 3.16, "r²SCAN": 3.17, "PBEsol": 2.88, "LDA": 2.88}, "about_the_edges": "Against the vacuum beside each face. The film's own edges are its last filled and first empty levels, wherever in the film they lie. The crystal's edges are those of the bulk, placed by the mean potential at the middle layers' cations, so they leave out surface states and confinement.", "the_film's_own_edges": {"r²SCAN+rVV10": {"top": {"ionisation_energy": 9.11, "electron_affinity": 6.1}, "bottom": {"ionisation_energy": 5.95, "electron_affinity": 2.94}, "gap": 3.01}, "one-shot HSE06": {"top": {"ionisation_energy": 9.91, "electron_affinity": 5.57}, "bottom": {"ionisation_energy": 6.75, "electron_affinity": 2.41}, "gap": 4.35}}, "the_crystal's_edges": {"r²SCAN+rVV10": {"top": {"ionisation_energy": 9.74, "electron_affinity": 5.19}, "bottom": {"ionisation_energy": 6.58, "electron_affinity": 2.03}, "gap": 4.55}, "one-shot HSE06": {"top": {"ionisation_energy": 10.49, "electron_affinity": 4.71}, "bottom": {"ionisation_energy": 7.33, "electron_affinity": 1.55}, "gap": 5.78}}, "change_in_the_crystal's_ionisation_energy_from_the_bare_film_as_the_faces'_mean": {"r²SCAN+rVV10": 0.85, "one-shot HSE06": 0.85, "methods_agree_on_the_sign": "yes"}}, "r²SCAN+rVV10_structure": {"about": "Coordinations are Hoppe's effective ones, with their weighted bond lengths. An anion's charge is Bader's, with its hydrogens'. A face's anions are those down to 1.2 Å under its outer layer of cations.", "space_group_within_0.05_A": "P1", "its_cut_leaves_two_like_faces": false, "the_crystal": {"coordination": 6.8, "bond_A": 2.139, "bader_charge_e": 2.67, "anions": ["4 O on 3 cations at 2.11 Å, -1.33 e", "4 O on 4 cations at 2.18 Å, -1.35 e"]}, "layers_of_cations_from_the_top": {"coordination": [6.0, 6.5, 6.6, 6.6, 6.3], "bond_A": [2.097, 2.128, 2.132, 2.133, 2.125], "bader_charge_e": [2.7, 2.68, 2.67, 2.67, 2.69]}, "spacings_between_them_A": [2.981, 2.97, 2.968, 2.971], "their_changes_from_the_crystal's_percent": [1.1, 0.7, 0.6, 0.8], "each_face's_anions_and_any_foreign_ones_inside": {"top": ["2 F on 1 cation at 1.89 Å, -0.67 e", "2 F on 2 cations at 2.12 Å, -0.75 e", "4 O on 3 cations at 2.12 Å, -1.31 e", "2 O on 4 cations at 2.19 Å, -1.35 e"], "bottom": ["3 F on 2 cations at 2.22 Å, -0.77 e", "1 F on 3 cations at 2.34 Å, -0.79 e", "4 O on 3 cations at 2.12 Å, -1.30 e", "2 O on 4 cations at 2.21 Å, -1.34 e"]}, "cell_A": [[7.142, 0.0, 0.0], [3.541, 6.355, 0.0], [0.0, 0.0, 29.3]], "fractional_positions": {"F": "0.4510 0.4898 0.7613; 0.8861 0.5777 0.7593; 0.2793 0.2512 0.7325; 0.7476 0.9653 0.7220; 0.0869 0.0570 0.2544; 0.7730 0.9325 0.2533; 0.4461 0.7327 0.2411; 0.9080 0.5398 0.2387", "O": "0.3139 0.8647 0.7148; 0.8153 0.2996 0.7094; 0.1377 0.6472 0.6909; 0.6790 0.6784 0.6736; 0.1413 0.1791 0.6609; 0.5169 0.2595 0.6595; 0.9358 0.9578 0.6307; 0.4105 0.6362 0.6203; 0.9864 0.5387 0.6146; 0.4781 0.9847 0.6140; 0.8066 0.3316 0.5908; 0.3369 0.3486 0.5698; 0.7895 0.8699 0.5606; 0.1831 0.9483 0.5569; 0.5947 0.6394 0.5298; 0.0634 0.3292 0.5185; 0.6483 0.2257 0.5149; 0.1383 0.6716 0.5140; 0.4641 0.0199 0.4910; 0.9957 0.0351 0.4687; 0.4505 0.5483 0.4591; 0.8346 0.6394 0.4549; 0.2480 0.3196 0.4286; 0.7175 0.0204 0.4176; 0.3112 0.9104 0.4147; 0.7990 0.3587 0.4114; 0.1246 0.7065 0.3943; 0.6563 0.7244 0.3654; 0.4890 0.3257 0.3553; 0.1113 0.2369 0.3550; 0.9042 0.0007 0.3279; 0.3575 0.7298 0.3228; 0.9811 0.6067 0.3165; 0.4554 0.0456 0.3069; 0.7607 0.4035 0.2961; 0.3194 0.4211 0.2662", "Hf": "0.9868 0.4739 0.6998; 0.0061 0.9901 0.6950; 0.6672 0.6665 0.5972; 0.6488 0.1658 0.5957; 0.3268 0.3539 0.4956; 0.3133 0.8458 0.4939; 0.9857 0.0368 0.3946; 0.9749 0.5331 0.3922; 0.6259 0.2195 0.2948; 0.6484 0.7203 0.2915", "Zr": "0.4836 0.5270 0.6985; 0.4694 0.0100 0.6866; 0.1442 0.2132 0.5910; 0.1384 0.6979 0.5890; 0.8048 0.8971 0.4912; 0.7949 0.3867 0.4867; 0.4674 0.5854 0.3904; 0.4528 0.0702 0.3851; 0.1161 0.3013 0.2875; 0.1360 0.7546 0.2830"}}, "notes_on_the_results": {"doubts": ["By formal charges, the crystal's polarisation and any moved ions leave over 11 μC/cm² on each face. So its energy and stress include those of the field and the changed polarisation throughout it, and aren't its faces' own."]}, "run_times": ["a crystal's r²SCAN+rVV10 relaxation in VASP, with steps from PET-MAD, 2 runs (12 atoms): 255 to 281 s each on 16 vCPUs (AMD EPYC, Intel Xeon).", "a search of the faces with the learned potential PET-MAD, 5 runs (60 to 64 atoms): 336 to 589 s each on 16 vCPUs (AMD EPYC, Intel Xeon).", "a film's r²SCAN+rVV10 relaxation in VASP, with steps from PET-MAD, 9 runs (60 to 64 atoms): 711 to 1,344 s each on 16 vCPUs (AMD EPYC, Intel Xeon).", "relaxations with the learned potential PET-MAD, 3 runs (60 to 64 atoms): 46 to 122 s each on 8 vCPUs (Intel Xeon).", "a film's single points in VASP, in r²SCAN+rVV10, r²SCAN, PBEsol and the LDA, with Bader's charges by critic2, 2 runs (60 to 64 atoms): 1,193 to 1,520 s each on 16 vCPUs (AMD EPYC).", "a film's one-shot HSE06 single point in VASP, after one in r²SCAN+rVV10, 2 runs (60 to 64 atoms): 1,183 to 1,337 s each on 16 vCPUs (AMD EPYC, Intel Xeon).", "a crystal's single points in VASP, in r²SCAN+rVV10, r²SCAN, PBEsol and the LDA, with Bader's charges by critic2 (12 atoms): 248 s on 8 vCPUs (AMD EPYC).", "a crystal's one-shot HSE06 single point in VASP, after one in r²SCAN+rVV10, 3 runs (12 atoms): 174 to 248 s each on 8 vCPUs (AMD EPYC).", "a crystal's single points in VASP, in r²SCAN+rVV10, r²SCAN, PBEsol and the LDA, with Bader's charges by critic2, 2 runs (12 atoms): 169 to 322 s each on 16 vCPUs (AMD EPYC).", "a molecule's r²SCAN+rVV10 relaxation in VASP, and its single points in the other functionals, 2 runs (2 to 3 atoms): 457 to 496 s each on 16 vCPUs (AMD EPYC)."]}